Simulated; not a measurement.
{"fragment": "CO", "formula": "CO", "face": "Mo(321)", "about": "Part of a network of reactions for the thermal atomic layer deposition of Mo on itself. The slab was cut from the crystal at rev-vdW-DF2's lattice (a = 3.149 Å), and is 8.2 Å thick, with its lowest 45% of atoms held. It has narrow (110) terraces, between close-packed steps. In rev-vdW-DF2's tests of this slab with Cl, CO and an adatom, a finer k-mesh than the energies' moved an energy of adsorption by up to 0.02 eV (0.9%), a wider cell (where the site was the same) by 0.010 eV (0.5%), and more held layers by 0.007 eV (0.4%), where the percentages are of those energies' mean size.", "method": "Plane-wave PAW DFT. rev-vdW-DF2 made the structures and vibrations, from starts that learned potentials proposed, and r²SCAN+rVV10, optB88-vdW and RPBE are single points on those structures. optB88-vdW is close kin to rev-vdW-DF2, so their agreement shows little, and RPBE has no dispersion, so it binds large fragments too weakly. A star marks what is adsorbed. Each fragment is alone in its cell on a clean face, where a film that grows is crowded and rough. Energies are electronic, with no zero-point energy unless they say so. The slab is Mo66, with its lowest 30 atoms held, in a cell of 1.11 nm² by 25 Å, with a dipole correction. Its k-mesh is 2×2 shifted for structures and 3×3 for energies, which are extrapolated from a Gaussian smearing of 0.2 eV. Each energy had a search for lower electronic states. rev-vdW-DF2's also tested for a magnet, and the other methods have spin only where it found one. Free molecules and solids were relaxed in rev-vdW-DF2 too, in cells and meshes of their own, and each method has one cutoff for them and the slab. Atoms count as bonded within 1.22 times the sum of their covalent radii plus 0.1 Å, and hollows of different stacking aren't told apart. Wavenumbers are with the slab held still, so by the reduced mass the stretch of a bond to one of its atoms is too low, by up to about half where that atom is much the lighter.", "search": "The learned potential PET-MAD relaxed 40 starts, which were made by docking it at random sites. It then tried 16 changes to the lowest. Another learned potential relaxed 48 more starts. DFT relaxed 5 of the proposed structures.", "known_errors": ["Against 9 binding energies of H, O and small molecules on Ru, Rh and Ir, derived from measurements, the mean absolute error was 0.33 eV (29% of the mean size) in rev-vdW-DF2, 0.49 (43%) in r²SCAN+rVV10, 0.33 (29%) in optB88-vdW and 0.29 (25%) in RPBE. In rev-vdW-DF2, all of them were too strong. RPBE's error is mostly that of NH₃ and two alkanes, which it binds too weakly or not at all. In rev-vdW-DF2, 7 differences between them of over 0.2 eV (0.61 on average) were 25% off, and 100% had the right sign. So rev-vdW-DF2 missed our pass mark (0.2 eV and 25%, with differences under 50% off and 85% right in sign). Trends between faces are barely tested. No measured case had a halogen, a precursor or a large ligand, or was on Mo or a compound.", "A random 75 early fragments were searched again, about three times as hard and from another seed. In rev-vdW-DF2 that found a state over 0.1 eV lower (3% of a mean formation energy) in 6 of them, by at most 0.8 eV. The larger ones among them had had about 50 to 65 starts on PET-MAD, where later ones have 112."], "adsorption_energy_eV": {"reaction": "CO(g) → CO*", "rev-vdW-DF2": -2.23, "r²SCAN+rVV10": -2.42, "optB88-vdW": -2.12, "RPBE": -1.59, "range": "0.83 eV, 40% of their mean size (0.30 eV without RPBE)", "signs": "agree"}, "formation_energy_eV": {"reaction": "CH4(g) + H2O(g) → CO* + 3 H2(g)", "rev-vdW-DF2": 0.52, "r²SCAN+rVV10": 0.65, "optB88-vdW": 0.51, "RPBE": 1.13, "range": "0.62 eV, 88% of their mean size (0.14 eV without RPBE)", "signs": "agree"}, "desorption": {"about": "Whole, by detailed balance with an ideal gas, assuming that every collision sticks with no barrier, on 15 sites a nm². It may react sooner. The adsorbate's atoms vibrate harmonically on a rigid slab, with imaginary modes and those under 50 cm⁻¹ raised to that, which understates the entropy of what is loosely bound.", "°C": [200, 300, 400], "rev-vdW-DF2_zero_point_change_on_adsorbing_eV": 0.03, "free_energy_of_adsorption_at_10_Pa_eV": {"rev-vdW-DF2": [-1.07, -0.84, -0.6], "r²SCAN+rVV10": [-1.27, -1.03, -0.79], "optB88-vdW": [-0.97, -0.73, -0.5], "RPBE": [-0.44, -0.2, 0.03]}, "log10_rate_constant_per_s": {"rev-vdW-DF2": [-7.3, -3.2, -0.4], "r²SCAN+rVV10": [-9.3, -4.9, -1.8], "optB88-vdW": [-6.1, -2.3, 0.4], "RPBE": [-0.5, 2.4, 4.4], "range": [8.8, 7.3, 6.2], "range_without_RPBE": [3.2, 2.6, 2.2]}}, "in_rev-vdW-DF2": {"bonded": "C to 4 Mo; O to 1 Mo", "bonds_to_the_slab_Å": {"C1–Mo(s)": [2.06, 2.35, 2.39, 2.41], "O2–Mo(s)": [2.12]}, "own_bonds_Å": {"C1–O2": 1.29}, "bader_charge_e": -1.11, "bader_charges_e": {"C1": -0.01, "O2": -1.1}, "work_function_eV": {"clean": 4.45, "with_it": 4.6}, "d_band_centre_of_the_bonded_atoms_when_clean_eV": -0.2, "largest_move_of_a_slab_atom_Å": 0.19, "wavenumbers_cm-1": "95 214 276 358 385 1228", "poses_and_their_eV_above_it_on_the_structures_mesh": [["C to 4 Mo; O to 1 Mo", 0.0], ["C to 3 Mo; O to 2 Mo", 0.23], ["C to 2 Mo; O to 1 Mo", 0.33], ["C to 2 Mo; O to 1 Mo", 0.36]], "structure_Å": "C1 0.00 0.00 0.33; O2 -0.63 -0.46 1.36; Mo(s) 0.63 -1.36 -1.47; Mo(s) -1.42 0.54 -1.51; Mo(s) 1.49 1.03 -0.64; Mo(s) -1.29 -2.01 0.08"}, "run_times": ["a search for a fragment's poses with the learned potential PET-MAD (68 atoms): 102 s on 16 vCPUs (AMD EPYC).", "relaxations with a learned potential, and not DFT (68 atoms): 8 s on one shared H100.", "rev-vdW-DF2 relaxation of a slab, 6 runs (66 to 68 atoms): 29 to 121 s each on 16 vCPUs (AMD EPYC).", "rev-vdW-DF2 single point on a slab, with a search for lower electronic states, 3 runs (66 to 68 atoms): 16 to 300 s each on 16 vCPUs (AMD EPYC).", "r²SCAN+rVV10 single point on a slab, with a search for lower electronic states, 2 runs (66 to 68 atoms): 117 to 172 s each on 16 vCPUs (AMD EPYC).", "optB88-vdW single point on a slab, with a search for lower electronic states, 2 runs (66 to 68 atoms): 36 to 49 s each on 16 vCPUs (AMD EPYC).", "RPBE single point on a slab, with a search for lower electronic states, 2 runs (66 to 68 atoms): 34 to 83 s each on 16 vCPUs (AMD EPYC).", "rev-vdW-DF2 force constants of an adsorbate by finite differences in the DFT code (68 atoms): 185 s on 16 vCPUs (AMD EPYC)."]}